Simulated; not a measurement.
{"formula": "La2YAl", "space_group": "P4mm", "property": "electric field gradients and quadrupole couplings", "method": {"name": "r²SCAN", "program": "dft", "known_error": "In our tests on 74 crystals, none a known magnet or with a U, 83 quadrupole couplings lay typically 10% from the measured ones, but small ones can be far off, and in four salts with nearly degenerate d orbitals Fe's Mössbauer splittings were mostly 1.6 to 3 times too large."}, "notes": ["The gradients are for atoms at rest. Vzz is the tensor's principal value of largest size. A coupling is the size of eQVzz/h, for the isotope's tabulated quadrupole moment Q (Stone, IAEA, INDC(NDS)-0833, 2021). A site's number counts its element's sites in the structure's order.", "The gradients are those of the magnetic state, whose order, uneven filling of the orbitals or slight distortion can give a site a gradient or an asymmetry that the structure's symmetry forbids. Where it makes a site's atoms differ, the largest is given. An NQR line leaves out the hyperfine field of that order, which would split it.", "The remaining notes are on the crystal's structure and ground state.", "r²SCAN can give a metal moments that are too large, or that the real one lacks, and can choose the wrong order."], "caution": "Some of these results are doubtful; see the notes after them.", "structure": {"cell": {"a": 3.747, "c": 8.925}, "sites": [["La", "1a", 0, 0, 0], ["La", "1b", 0.5, 0.5, 0.3014], ["Y", "1a", 0, 0, 0.5853], ["Al", "1b", 0.5, 0.5, 0.775]], "relaxed_in": "r²SCAN", "starting_structure": "a calculated one from the Alexandria database"}, "values": {"sites": {"La1": {"Vzz_1e21_V_per_m2": -0.5, "asymmetry": 0.0, "isotope": "139La", "quadrupole_coupling_size_MHz": 2.47, "highest_NQR_line_MHz": 0.529}, "La2": {"Vzz_1e21_V_per_m2": 0.27, "asymmetry": 0.0, "isotope": "139La", "quadrupole_coupling_size_MHz": 1.34, "highest_NQR_line_MHz": 0.287}, "Y": {"Vzz_1e21_V_per_m2": 2.9, "asymmetry": 0.0}, "Al": {"Vzz_1e21_V_per_m2": -1.33, "asymmetry": 0.0, "Vzz_axis": "along c", "isotope": "27Al", "quadrupole_coupling_size_MHz": 4.7, "highest_NQR_line_MHz": 1.41}}}, "ground_state": {"method": "r²SCAN", "program": "dft", "energy_above_hull_meV_per_atom": 48, "magnetic_order": "antiferromagnetic"}, "notes_on_the_results": {"notes": ["By Löwdin's projections, Al's p orbital along the axis of Vzz holds 0.87 electrons, and the two across it 0.72 each on average. These counts move charge from anions to cations, so they compare only between sites with like neighbours, and to about 0.03 electron. In our tests an imbalance of under 0.2 electron followed the gradient poorly.", "At La1, La2 and Y, a coarser mesh of k-points may change the gradient by up to a quarter, or by 0.04 × 10²¹ V/m² where it is small."]}, "run_times": {"this_property": ["r²SCAN single point with electric field gradients, 2 runs (8 atoms, spin-polarised): 1.7 min (864 k-points) and 1.9 min (1,536 k-points) on 16 vCPUs (AMD EPYC).", "r²SCAN single point (8 atoms, 900 k-points, spin-polarised): 97 s on 16 vCPUs (AMD EPYC).", "Together these used 83 vCPU-minutes."]}}